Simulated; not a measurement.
{"material": "amorphous Zr₅₉Y₂₁Ti₂₀ oxide", "nominal_atomic_percent": {"O": 65.46, "Ti": 6.91, "Y": 7.25, "Zr": 20.38}, "how_its_cells_were_made": "The learned potential PET-MAD-S 1.6 cooled 6 melts of about 101 atoms (starting temperature 3000 to 4300 K) at 75 to 190 K/ps, with its pressure corrected to DFT's, to 45% of their starting temperature, and then to 300 K in a few ps. VASP, in r²SCAN+rVV10 without spin, then relaxed each glass's atoms and volume at 0 K. Springs kept the hot anions from pairing. So fast a quench leaves more disorder than a real glass has, and the composition may really crystallise or unmix.", "cell": "Number 6 of 6. One cell's values scatter about the glass's.", "atoms_in_the_cell": {"O": 66, "Ti": 7, "Y": 8, "Zr": 20}, "structure": {"method": "A learned potential's quench, last relaxed in r²SCAN+rVV10 by our DFT code.", "cubic_cell_side_angstrom": 10.711, "positions_angstrom": {"O": [[3.73, 8.26, 4.13], [9.17, 6.68, 3.83], [6.52, 7.67, 6.42], [7.68, 9.63, 5.13], [2.11, 10.27, 3.0], [5.99, 2.21, 6.57], [9.62, 1.01, 9.1], [6.23, 10.35, 1.8], [10.54, 4.92, 8.79], [0.69, 2.55, 4.35], [9.17, 2.68, 1.01], [4.93, 2.11, 9.23], [1.26, 4.9, 2.92], [3.3, 1.67, 7.39], [9.26, 8.91, 8.56], [1.34, 8.03, 9.1], [8.87, 10.1, 0.5], [1.66, 0.45, 0.06], [8.78, 0.85, 3.79], [1.4, 7.99, 6.4], [0.34, 5.73, 5.67], [1.14, 7.54, 3.59], [6.62, 2.55, 3.82], [4.06, 5.47, 3.42], [7.75, 7.73, 1.55], [5.7, 0.15, 4.34], [2.5, 5.06, 8.12], [1.63, 0.3, 5.52], [3.89, 10.45, 9.24], [4.78, 3.48, 2.07], [7.17, 10.69, 7.19], [4.42, 9.68, 6.8], [10.06, 9.21, 3.89], [0.63, 2.7, 6.75], [6.43, 7.77, 3.8], [7.85, 6.53, 9.09], [9.9, 7.13, 0.03], [1.1, 2.48, 9.14], [3.93, 8.61, 1.19], [6.75, 5.16, 3.49], [0.23, 1.07, 2.27], [5.92, 4.87, 5.9], [2.57, 6.7, 1.92], [3.11, 3.53, 10.35], [1.5, 5.52, 0.16], [9.79, 4.95, 1.56], [3.95, 0.87, 1.12], [4.34, 5.81, 0.37], [8.48, 5.1, 6.42], [3.29, 4.15, 5.62], [3.99, 6.6, 6.61], [1.25, 8.43, 1.01], [1.28, 10.58, 8.25], [6.57, 0.21, 9.68], [5.47, 4.85, 8.41], [3.81, 7.86, 8.95], [6.12, 8.26, 10.24], [9.22, 3.71, 3.77], [7.63, 3.22, 9.25], [2.0, 2.78, 1.78], [7.04, 4.94, 0.87], [9.2, 7.78, 6.23], [3.89, 2.11, 4.1], [6.71, 2.17, 1.14], [9.8, 0.12, 6.37], [8.58, 2.56, 6.33]], "Ti": [[8.61, 9.54, 6.87], [2.04, 0.92, 1.72], [10.37, 7.55, 4.78], [4.07, 4.95, 7.13], [0.11, 1.22, 7.79], [1.49, 4.28, 9.36], [2.65, 8.53, 2.66]], "Y": [[8.89, 4.93, 10.26], [5.45, 3.77, 10.47], [5.88, 6.62, 1.92], [5.78, 7.09, 8.38], [10.51, 6.93, 7.86], [8.02, 9.42, 2.89], [0.18, 9.68, 10.16], [2.48, 6.28, 4.87]], "Zr": [[7.44, 6.36, 5.1], [2.93, 1.61, 9.49], [7.46, 1.08, 5.27], [5.02, 3.93, 4.26], [0.1, 0.32, 4.18], [3.03, 4.64, 1.68], [0.06, 3.22, 2.42], [5.34, 0.67, 7.88], [5.32, 1.34, 2.6], [2.76, 7.29, 10.58], [2.46, 2.07, 5.6], [2.59, 9.0, 7.65], [5.47, 9.0, 5.14], [8.14, 1.26, 10.53], [7.16, 3.72, 7.31], [7.71, 3.66, 2.33], [5.14, 9.95, 0.14], [0.36, 6.54, 1.78], [8.18, 8.16, 10.37], [10.09, 3.87, 5.6]]}}, "density": {"method": "The volume that VASP's r²SCAN+rVV10 gave after the learned potential's quench.", "known_error": "It was 4% from the measured density (root mean square) in 45 oxide glasses and dense films.", "g_per_cm3": 5.31}, "thermal_conductivity": {"method": "Calculated by the harmonic theory of Allen and Feldman, in r²SCAN+rVV10 without spin, by our plane-wave PAW DFT code. That relaxed the cell's atoms again at its volume, to 0.003 eV/Å, and found its force constants by perturbation theory, at 500 eV and Γ. They were interpolated to 4×4×4 wavevectors, with the long-ranged forces of the Born charges. A mode's diffusivity sums its couplings to the others by the heat flux, and we gave that sum's delta function a Gaussian's standard deviation of 1.1 meV, which is four spacings of the lower half of the modes. The modes have Bose–Einstein statistics, and the structure is frozen at every temperature. Anharmonicity, the long free paths of sound waves, any electrons' heat and a film's interfaces are left out.", "known_error": "It usually reads low, and it failed its check on films. For about 55 bulk oxide glasses at room temperature, it gave a median 0.8 of the measured value, and 0.65 to 1.1 for eight in ten. About a quarter of those were measured as diffusivities, which we multiplied by our own heat capacities. For 19 oxide and nitride films the median was 0.8 too, but that range was 0.5 to 1.6, and it predicted the changes between one laboratory's films no better than assuming none. In–Zn and In–Ga–Zn oxides read 0.45 to 0.75, and no oxide of Hf or Zr could be checked. Other temperatures are nearly unchecked, and the cold values can be much lower still, as Si₃N₄'s was at 100 K.", "cautions": ["Some of these results are doubtful; see the notes after them."], "at_300_k_w_per_m_k": 1.06, "along_x_y_and_z_at_300_k_w_per_m_k": [1.09, 1.04, 1.04], "by_temperature_w_per_m_k": {"100 K": 0.49, "150 K": 0.709, "200 K": 0.868, "250 K": 0.978, "300 K": 1.06, "400 K": 1.15, "500 K": 1.2, "600 K": 1.23}, "notes_on_the_results": {"cautions": ["In this cell, some interpolated modes away from Γ are imaginary, and are left out."]}}, "dielectric_response": {"method": "Perturbation theory in r²SCAN+rVV10 by our DFT code, on a shifted 2×2×2 mesh, with the ions' part from the harmonic modes at Γ. One soft mode can dominate that part in a cell.", "known_error": "These weren't themselves checked against measurements. In 356 oxide cells both constants were a median 2% above those of a method in VASP, whose static constant erred by about 25% against measured oxides. That one was 1.6 to 1.8 times too high for five of nine films with much La or Zr, and only 0.4 to 0.6 of the four highest measured constants, those of Nb₂O₅, SrTa₂O₆, LaLuO₃ and a bismuth borate.", "electronic_dielectric_constant": 4.79, "static_dielectric_constant": 24.4, "mean_born_charges_e": {"O": -2.57, "Ti": 4.94, "Y": 3.97, "Zr": 5.17}}, "notes_on_the_results": {"remarks": ["1 of the 6 melts showed Bragg peaks at first, and ended amorphous only when cooled again, faster."]}, "run_times": ["r²SCAN+rVV10 relaxation, perturbation theory with a field and Allen–Feldman sums in our DFT code (101 atoms): 658 s on 16 vCPUs (AMD EPYC)."]}